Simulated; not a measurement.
{"formula": "Li2MoBr6", "space_group": "R-3", "property": "relaxed structure and formation energy", "method": {"name": "r²SCAN+U+rVV10 (U = 2.7 eV on Mo)", "program": "dft", "known_error": "On oxides and halides with a U in our tests, it missed measured formation enthalpies by 0.03 eV per atom and volumes by 2% on average. Its competing phases and elements may have used any of our builds. Put on one zero, their energies agreed within 0.13 meV per atom in nine of ten, but about one magnetic run in fifty ended in another state."}, "notes": ["A learned potential took the relaxation's first steps, and DFT finished it. No distortion of lower symmetry was looked for, except any that an order of spins or orbitals brings, so the crystal may be unstable against one.", "The hull is built from a list of measured and predicted phases of these elements, in the same method. Most of those were relaxed by a learned potential and then loosely by DFT, which in a few left the potential's cell as it was.", "The energies of the metals with a U, and of O₂, F₂ and Cl₂, each have a shift that is fitted to measured formation enthalpies.", "The formation energy is relative to bcc Li, Mo's fitted energy and solid Br₂.", "r²SCAN+U+rVV10 can choose the wrong magnetic order, or give one to a crystal that really has none."], "caution": "Some of these results are doubtful; see the notes after them.", "values": {"formation_energy_eV_per_atom": -1.138, "energy_above_hull_meV_per_atom": 32, "band_gap_eV": 0.53, "gap_is_direct": false, "least_direct_gap_eV": 0.72, "density_g_per_cm3": 4.27, "volume_Å3_per_atom": 25.47, "magnetic_order": "ferromagnetic", "kind_of_order_is_decided_in_this_method": true, "net_moment_μB_per_formula_unit": 2.0, "dimensions_of_bonding": 2, "is_polar": false, "nearest_neighbours_Å": {"Mo–Br": 2.56, "Li–Br": 2.69}, "neighbours": {"Li": "6 Br at 2.69 Å [LiBr₆ octahedron, angles 85 to 93°]", "Mo": "6 Br at 2.56 Å [MoBr₆ octahedron]", "Br": "1 Mo at 2.56 Å and 2 Li at 2.69 Å"}, "shortest_distances_of_other_pairs_Å": {"Li–Mo": 3.81, "Li–Li": 3.81}, "lowest_mixture_of_other_formulas": [{"formula": "LiBr", "space_group": "Fm-3m", "share_of_atoms": 0.444, "formation_energy_eV_per_atom": -1.736, "structure_is_from": "the Materials Project"}, {"formula": "MoBr3", "space_group": "R-3", "share_of_atoms": 0.444, "formation_energy_eV_per_atom": -0.895, "structure_is_by_analogy": true}, {"formula": "Br2", "share_of_atoms": 0.111}], "energy_above_that_mixture_meV_per_atom": 32}, "structure": {"cell": {"a": 6.592, "c": 18.273}, "sites": [["Li", "6c", 0, 0, 0.3322], ["Mo", "3a", 0, 0, 0], ["Br", "18f", 0.0025, 0.319, 0.0809]], "relaxed_in": "r²SCAN+U+rVV10 (U = 2.7 eV on Mo)", "before_relaxation": {"source": "a calculated one, made by putting other elements into a structure from the Materials Project or the Crystallography Open Database and relaxing it with the learned potential PET-OMat", "space_group": "R-3", "cell": {"a": 6.667, "c": 19.768}, "sites": [["Li", "6c", 0, 0, 0.3321], ["Mo", "3a", 0, 0, 0], ["Br", "18f", 0.0009, 0.3141, 0.0748]]}}, "notes_on_the_results": {"notes": ["Through its 6 Br, Li shares edges with 3 Li and 3 Mo. Through its 6 Br, Mo shares edges with 6 Li.", "The strongest bonds, judged by their lengths, form layers, and the shortest contact between those is Br–Br at 3.79 Å.", "Another structure of this formula, one built by analogy with a form of Rb₂MoBr₆, in space group Fm-3m, lies 250 meV per atom above the crystal.", "The gap depends on the magnetic order: on the k-points of the final runs in r²SCAN+U+rVV10, an order with opposed spins at +3.4 meV per Mo has a gap about 0.3 eV wider than the given order's.", "Occupations of the d shells' natural orbitals, out of 1 for each spin, with U = 2.7 eV on Mo: Mo, majority 0.99 × 2, 0.48 × 2, 0.35 and minority 0.40 × 2, 0.17, 0.13 × 2.", "The electrons with a U may settle in several states, and this is the lowest that a search found in this cell.", "The band gap is indirect, from a point near k = (0.04, 0.46, 0.05) to Γ. Both edges of the gap belong to the majority spin. The least direct gap within one spin lies at Γ. Here k is in the reciprocal axes of the conventional cell.", "The gap in r²SCAN+U+rVV10 may be too narrow, but a U on Mo or W can also open a gap in a crystal that is really a metal."]}, "run_times": {"relaxation_and_ground_state": ["r²SCAN+U+rVV10 single point, 14 runs (spin-polarised): from 5 s (9 atoms, 4×4×4 k-mesh, light settings) to 17 s (9 atoms, 50 k-points) on 4 vCPUs, summing to 2.7 min.", "r²SCAN+U+rVV10 single point, 3 runs (spin-polarised): from 10 s (9 atoms, 200 k-points) to 15 s (18 atoms, 64 k-points, light settings) on 16 vCPUs (AMD EPYC), summing to 38 s.", "r²SCAN+U+rVV10 search for the lowest filling of the orbitals, 2 runs (9 atoms, 16 k-points, spin-polarised, light settings): 8 to 84 s each on 4 vCPUs (Intel Xeon 6975P-C).", "r²SCAN+U+rVV10 relaxation (9 atoms, 98 k-points, spin-polarised, 7 steps): 40 s on 4 vCPUs (Intel Xeon Platinum 8488C).", "r²SCAN+U+rVV10 relaxation, 2 runs (spin-polarised, 2 steps): 9 s (9 atoms, 196 k-points) and 31 s (18 atoms, 100 k-points) on 16 vCPUs (AMD EPYC).", "r²SCAN+U+rVV10 relaxation (9 atoms, 200 k-points, spin-polarised, 2 steps): 3 s on one H100 GPU.", "r²SCAN+U+rVV10 single point (9 atoms, 4×4×4 k-mesh, light settings): 6 s on 4 vCPUs (Intel Xeon 6975P-C).", "r²SCAN+U+rVV10 single point with band energies (9 atoms, 200 k-points, bands at 91 k-points, spin-polarised): 13 s on 16 vCPUs (AMD EPYC).", "r²SCAN+U+rVV10 single point with band energies (9 atoms, 200 k-points, bands at 18 k-points, spin-polarised): 17 s on 4 vCPUs (Intel Xeon Platinum 8488C).", "Together these used 45 vCPU-minutes and 3 s of an H100."]}}